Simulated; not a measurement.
{"formula": "C20H14OS", "space_group": "P2_1/m", "property": "spin–orbit splittings at the band edges", "method": {"name": "r²SCAN with spin–orbit coupling", "program": "dft", "known_error": "In our tests on 11 semiconductors with no atom heavier than tellurium, r²SCAN's split-off energies were typically 5% under the measured ones (in Carrier and Wei, arXiv:cond-mat/0403409), while its gaps are usually too narrow, and its spin splittings have had only one test against measurement (Sakano et al., arXiv:1205.3005)."}, "notes": ["The bands, and so the gap, were made self-consistent with spin–orbit coupling, with no atom moved.", "The crystal has an inversion, which with time reversal keeps every level twofold, so no band's spins are split.", "Coordinates of k are in the reciprocal axes of the conventional cell."], "caution": "The crystal's structure or ground state is in some doubt; see the notes after the results.", "values": {"r²SCAN_gap_without_the_coupling_eV": 1.44, "r²SCAN_gap_with_the_coupling_eV": 1.44, "valence_top_at": "zone-boundary point k = (0, 0, 0.5)", "conduction_bottom_at": "near k = (0.08, 0, 0.04)", "valence_spin_splitting_meV": 0, "valence_spin_splitting_coefficient_α_eV_Å": 0, "conduction_spin_splitting_meV": 0, "conduction_spin_splitting_coefficient_α_eV_Å": 0}, "structure": {"cell": {"a": 10.123, "b": 6.51, "c": 11.351, "beta": 110.67}, "sites": [["C", "2e", 0.0404, 0.25, 0.0626], ["C", "2e", 0.0694, 0.25, 0.6159], ["C", "2e", 0.0834, 0.25, 0.496], ["C", "2e", 0.1048, 0.25, 0.2856], ["C", "2e", 0.1452, 0.25, 0.1807], ["C", "2e", 0.178, 0.25, 0.7358], ["C", "2e", 0.3196, 0.25, 0.759], ["C", "2e", 0.3849, 0.25, 0.998], ["C", "2e", 0.4278, 0.25, 0.8833], ["C", "2e", 0.592, 0.25, 0.4367], ["C", "2e", 0.6008, 0.25, 0.5618], ["C", "2e", 0.7011, 0.25, 0.3891], ["C", "2e", 0.719, 0.25, 0.6716], ["C", "2e", 0.8457, 0.25, 0.4541], ["C", "2e", 0.8579, 0.25, 0.1547], ["C", "2e", 0.8609, 0.25, 0.6845], ["C", "2e", 0.8979, 0.25, 0.0498], ["C", "2e", 0.9209, 0.25, 0.5919], ["C", "2e", 0.9509, 0.25, 0.3985], ["C", "2e", 0.9612, 0.25, 0.2757], ["H", "2e", 0.0702, 0.25, 0.9799], ["H", "2e", 0.1444, 0.25, 0.8166], ["H", "2e", 0.2558, 0.25, 0.1908], ["H", "2e", 0.36, 0.25, 0.6823], ["H", "2e", 0.4796, 0.25, 0.0822], ["H", "2e", 0.4858, 0.25, 0.367], ["H", "2e", 0.5004, 0.25, 0.5761], ["H", "2e", 0.6688, 0.25, 0.2872], ["H", "2e", 0.6959, 0.25, 0.7581], ["H", "2e", 0.7464, 0.25, 0.1406], ["H", "2e", 0.8161, 0.25, 0.9574], ["H", "2e", 0.9344, 0.25, 0.781], ["H", "4f", 0.3225, 0.1134, -0.0006], ["O", "2e", 0.554, 0.25, 0.8956], ["S", "2e", 0.2213, 0.25, 0.4416]], "relaxed_in": "r²SCAN+rVV10", "starting_structure": "a measured one from the Crystallography Open Database"}, "ground_state": {"method": "r²SCAN+rVV10", "program": "dft", "energy_above_hull_meV_per_atom": 198, "magnetic_order": "none"}, "notes_on_the_results": {"notes": ["Without the coupling, neither edge is a threefold level that lies clear of the other bands, so no split-off energy is given.", "The remaining notes are on the crystal's structure and ground state.", "Its volume ends 6% smaller than in the measured structure from which it began. The calculation leaves out thermal and zero-point expansion.", "In our tests on crystals of molecules, so narrow a gap in r²SCAN+rVV10 was typically 25 to 40% narrower than HSE06's, which may itself be too narrow."]}, "run_times": {"this_property": ["r²SCAN single point, 2 runs (72 atoms): 6 s (18 k-points) and 13 s (54 k-points) on 16 vCPUs (AMD EPYC).", "r²SCAN single point with band energies, 2 runs (72 atoms, 18 k-points): 9 s (bands at 10 k-points) and 18 s (bands at 45 k-points) on 16 vCPUs (AMD EPYC).", "r²SCAN+SOC single point with band energies (72 atoms, 18 k-points, with a search for the band edges over many further k-points): 20 s on 16 vCPUs (AMD EPYC).", "Together these used 18 vCPU-minutes."]}}